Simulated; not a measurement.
{"formula": "TbRhSi3", "space_group": "I4mm", "property": "Seebeck coefficient against doping and temperature", "of": {"carriers": "holes"}, "method": {"name": "Boltzmann equation at a constant relaxation time, on r²SCAN's bands with spin–orbit coupling", "program": "VASP 6.6.1 and BoltzTraP2 26.3.1", "known_error": "In our tests on six undoped semimetals at 300 K, it had the wrong sign in four, and missed the measured coefficients by 9 to 177 μV/K. In later tests with our DFT code on ScAs and WSi₂, whose bands overlap by over 1 eV, it had the right signs, and missed their small coefficients by up to 7 μV/K. Our only test on a doped crystal whose bands overlap by over 0.1 eV in r²SCAN was Cu₃SbSe₄, which is really a semiconductor, and there it missed measured coefficients by up to 340 μV/K."}, "notes": ["The bands are VASP's, with its own PAW files, since our DFT code can't give spin–orbit coupling with the PAW files that we made to hold 4f in the core. So their gap without the coupling can differ from the ground state's.", "Each mass is that of one parabolic band with as many holes and the same conductivity or Seebeck coefficient. Those are of the holes alone, and count the undoped crystal's own among them.", "The values without an axis are for grains of all orientations side by side.", "While one sign of carrier conducts, the coefficient depends on how the relaxation time changes with energy, and not on its length. The second set of values has scattering in proportion to the density of states, which in doped crystals missed measurements by more, nearly always falling short, and sometimes had the wrong sign. Among undoped semimetals it had the measured sign in CoSi, NbP, NbAs, TaAs and ScAs, but on r²SCAN's bands not in Fe₂VAl.", "Doping only moves the Fermi level in the static crystal's bands, which is crude at 10²¹ per cm³. Phonon drag and polarons are left out, and whether the crystal can be so doped or so heated isn't calculated.", "The remaining notes are on the crystal's structure and ground state.", "Tb is calculated as trivalent, with its 4f electrons held in the core, so their moment and levels are left out. Its PAW file is pslibrary's, regenerated with an added f projector that was set by agreement with VASP."], "caution": "Some of these results are doubtful; see the notes after them.", "values": {"net_doping_per_cm3": [1e+18, 1e+19, 1e+20, 1e+21], "seebeck_coefficient_microvolt_per_K": {"300 K": [3, 3, 3, 2], "600 K": [5, 5, 5, 4], "900 K": [5, 5, 5, 5]}, "seebeck_coefficient_with_scattering_by_density_of_states_microvolt_per_K": {"300 K": [8, 8, 8, 6], "600 K": [12, 12, 12, 11], "900 K": [13, 13, 13, 13]}, "seebeck_coefficient_by_axis_microvolt_per_K": {"a": {"300 K": [2, 2, 2, 1], "600 K": [2, 2, 2, 2], "900 K": [1, 1, 1, 1]}, "c": {"300 K": [6, 6, 6, 6], "600 K": [12, 12, 12, 12], "900 K": [17, 17, 17, 17]}}, "conductivity_over_relaxation_time_1e18_per_ohm_m_s": {"300 K": [390, 390, 400, 400], "600 K": [390, 390, 400, 400], "900 K": [400, 400, 400, 400]}, "conductivity_over_relaxation_time_by_axis_1e18_per_ohm_m_s": {"a": {"300 K": [430, 430, 430, 430], "600 K": [430, 430, 430, 430], "900 K": [430, 430, 430, 430]}, "c": {"300 K": [330, 330, 330, 350], "600 K": [330, 330, 330, 350], "900 K": [330, 330, 330, 350]}}, "undoped_seebeck_coefficient_microvolt_per_K": {"300 K": 3, "600 K": 5, "900 K": 5}, "undoped_seebeck_coefficient_with_scattering_by_density_of_states_microvolt_per_K": {"300 K": 8, "600 K": 12, "900 K": 13}, "undoped_seebeck_coefficient_by_axis_microvolt_per_K": {"a": {"300 K": 2, "600 K": 2, "900 K": 1}, "c": {"300 K": 6, "600 K": 12, "900 K": 17}}, "undoped_conductivity_over_relaxation_time_1e18_per_ohm_m_s": {"300 K": 390, "600 K": 390, "900 K": 400}, "undoped_conductivity_over_relaxation_time_by_axis_1e18_per_ohm_m_s": {"a": {"300 K": 430, "600 K": 430, "900 K": 430}, "c": {"300 K": 330, "600 K": 330, "900 K": 330}}, "undoped_carriers_of_each_sign_per_cm3": {"300 K": 3.8e+21, "600 K": 3.8e+21, "900 K": 3.8e+21}, "fermi_level_below_the_valence_band_top_eV": {"300 K": [0.84, 0.84, 0.84, 0.9], "600 K": [0.84, 0.84, 0.85, 0.9], "900 K": [0.84, 0.84, 0.85, 0.9]}, "conductivity_mass_in_electron_masses": {"300 K": [0.59, 0.59, 0.59, 0.58], "600 K": [0.6, 0.6, 0.6, 0.59], "900 K": [0.6, 0.6, 0.6, 0.6]}, "seebeck_mass_in_electron_masses": {"300 K": [1.5, 1.5, 1.4, 1.2], "600 K": [1.4, 1.4, 1.4, 1.2], "900 K": [1.3, 1.3, 1.3, 1.2]}, "highest_power_factor_over_relaxation_time_1e10_W_per_m_K2_s": {"300 K": 0.41, "600 K": 0.96, "900 K": 1.2}, "doping_at_that_power_factor_per_cm3": {"300 K": 1e+17, "600 K": 1e+17, "900 K": 6e+20}, "seebeck_coefficient_at_that_power_factor_microvolt_per_K": {"300 K": 3, "600 K": 5, "900 K": 5}, "overlap_of_these_bands_eV": 2.03}, "structure": {"cell": {"a": 4.156, "c": 9.76}, "sites": [["Tb", "2a", 0, 0, 0], ["Rh", "2a", 0, 0, 0.3452], ["Si", "2a", 0, 0, 0.5829], ["Si", "4b", 0, 0.5, 0.2337]], "relaxed_in": "r²SCAN", "starting_structure": "a calculated one from the Materials Project"}, "ground_state": {"method": "r²SCAN", "program": "our DFT code", "energy_above_hull_meV_per_atom": 6, "magnetic_order_without_4f_moments": "none"}, "notes_on_the_results": {"notes": ["The undoped crystal's own electrons and holes change the coefficient by 10 μV/K or more up to 10²¹ per cm³ at 300 K, up to 10²¹ at 600 K and up to 10²¹ at 900 K, and the second set's often at heavier doping and lower temperature too. Those values hang on the overlap, and on giving electrons and holes the same relaxation time. In our DFT code and without spin–orbit coupling, HSE06 gives these bands no gap.", "The bands have an overlap of 2.03 eV, against an overlap of 2.03 eV without spin–orbit coupling. A narrow gap or an overlap can change much with the method, and these results with it. The 4f electrons of Tb are held in the core. That leaves out their moments, which would scatter the carriers, and their levels, which may lie in the gap and trap them.", "Within 0.3 eV of their top, the valence bands have maxima at a point near k = (0, 0, 0.81) (2 valleys, 0.01 eV lower), at a point near k = (0.25, 0, 1) (4 valleys, in one spin–orbit branch, 0.16 eV lower) and at a point near k = (0.25, 0, 1) (4 valleys, in one spin–orbit branch, 0.20 eV lower). Here k is in the reciprocal axes of the conventional cell. Valleys with a barrier of under 15 meV between them count as one. Where the coupling parts the spins, a valley that is named for a point may lie beside it.", "BoltzTraP2 interpolated the bands from 819 k-points that symmetry leaves distinct, and misses further points in and around the overlap by about 7 meV.", "If the real crystal has a gap, even HSE06 may leave it too narrow or closed, since the structure was relaxed without one, which can move the bonds that set it.", "The undoped values hang on the overlap, and the coefficient above all on the assumption that electrons and holes have the same relaxation time.", "The highest power factor is sought among the dopings of 10¹⁷ to 10²¹ per cm³ that give the coefficient the carriers' own sign, and leave the Fermi level within 0.5 eV of the overlap. At 300 and 600 K it is still rising at one of those limits. At 300, 600 and 900 K its coefficient is under 100 μV/K in size, so the carriers' own conduction of heat would leave a poor thermoelectric."]}, "run_times": {"this_property": ["VASP, r²SCAN single point, 2 runs (5 atoms): 23 s (75 k-points, light settings) and 44 s (512 k-points) on 4 vCPUs.", "VASP, r²SCAN single point with band energies (5 atoms, 512 k-points, bands at 153 k-points): 95 s on 4 vCPUs (Intel Xeon).", "VASP, r²SCAN+SOC single point with band energies, 4 runs (5 atoms, 600 k-points): from 11 min (bands at 60 k-points) to 21 min (bands at 269 k-points) on 16 vCPUs (AMD EPYC), summing to 72 min.", "BoltzTraP2, band interpolation and Boltzmann transport (5 atoms, 14 bands, 819 irreducible k-points): 45 s on 4 vCPUs (AMD EPYC).", "BoltzTraP2, band interpolation and search for valleys (5 atoms, 14 bands, 819 irreducible k-points): 37 s on 4 vCPUs (AMD EPYC).", "Together these used 20 vCPU-hours."]}}